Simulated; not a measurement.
{"formula": "BiAlO3", "space_group": "R3c", "property": "self-trapping of a carrier as a small polaron", "of": {"carrier": "electron"}, "method": {"name": "r²SCAN supercell at one k-point, searched from several distortions in PBEsol, with the carrier's self-interaction avoided by taking its energy from an orbital of the distorted, neutral cell and its forces from a run with a twentieth of it, and corrected for the cell's size", "program": "VASP 6.6.1, with our DFT code for the permittivities, and pydefect 0.10.1 for the correction", "known_error": "In 34 cases in oxides and halides, of which only three were free holes, it agreed with measurement on whether a carrier traps itself."}, "notes": ["A starting distortion around a single atom was calculated for Bi, and for no other element.", "The values leave out spin–orbit coupling.", "The remaining notes are on the crystal's structure and ground state.", "The measured crystal that matches it was made under high pressure, and may be only metastable at normal pressure.", "A real form can lie above another if it is made at high pressure or temperature. DFT can also misrank two forms, as r²SCAN puts rutile above anatase, and hcp Co above bcc.", "With spin–orbit coupling a gap in r²SCAN is usually too narrow, so it needn't be nearer the real one than the gap without."], "caution": "The crystal's structure or ground state is in some doubt; see the notes after the results.", "structure": {"cell": {"a": 5.373, "c": 13.358}, "sites": [["Bi", "6a", 0, 0, 0], ["Al", "6a", 0, 0, 0.2241], ["O", "18b", 0.1352, 0.3445, 0.295]], "relaxed_in": "r²SCAN", "starting_structure": "a measured one from the Crystallography Open Database"}, "values": {"trapping_energy_eV": 0.0}, "ground_state": {"method": "r²SCAN", "program": "our DFT code", "energy_above_hull_meV_per_atom": 53, "magnetic_order": "none"}, "notes_on_the_results": {"notes": ["The supercell has 80 atoms, and its images lie 10.7 Å apart. In that cell, at one mean-value k-point, away from Γ, VASP relaxed two starting distortions with PBEsol, in which none bound the electron, and then the likeliest of them with r²SCAN. In r²SCAN, at that k-point, the undistorted cell's lowest empty orbital is 69% on Bi and 31% on O, counting only what lies within spheres about the atoms, which would miss much of it if it is s-like.", "No self-trapped electron was found. Held on a single Bi (one with 6 O neighbours), it costs 0.34 eV more than a free electron at the conduction-band bottom, and is on the verge of spreading out. So the trapping energy is given as 0. A large polaron, wider than the cell, isn't ruled out.", "The remaining notes are on the crystal's structure and ground state.", "Another structure of this formula, one built by analogy with a form of BiGaO₃, in space group Pcca, lies 7 meV per atom below the crystal.", "Without spin–orbit coupling, a wide gap in r²SCAN of an oxide of Bi is typically within about 10% of the measured edge of absorption."]}, "run_times": {"this_property": ["Our DFT code, r²SCAN single point (10 atoms, 108 k-points): 6 s on 4 vCPUs (AMD EPYC).", "Our DFT code, r²SCAN DFPT Γ-point phonons, permittivity and Born charges with their ground state (10 atoms, 108 k-points, further k-points of its own for the field's response): 13 s on 16 vCPUs (AMD EPYC).", "pydefect, finite-size charge corrections: 4 s on 4 vCPUs (AMD EPYC)."]}}